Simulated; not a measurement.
{"material": "amorphous Si₃₉Ge₂₈S₃₃", "family": "selector and phase-change alloys", "design": {"base": "Si", "second": "Ge", "second_percent": 28, "third": "S", "third_percent": 33, "fourth": null, "fourth_percent": 0}, "nominal_atomic_percent": {"Ge": 28.0, "S": 33.0, "Si": 39.0}, "method": "One cell of this glass, which learned potentials quenched from the melt and DFT then relaxed. One cell's values scatter about the glass's. The melts were cooled under a load, which was chosen to bring six trial glasses near their measured densities. So fast a quench leaves more disorder than a real glass has, and the composition may really crystallise or unmix. VASP then calculated the cells in r²SCAN+rVV10 at one k-point, without spin. A cell counts as relaxed if no force is over 0.15 eV/Å. A learned potential proposes how the ions follow a strain or a field, and directions in which it slides are pinned. That can leave one cell's modulus a fifth too high. The moduli are Voigt's averages, an upper bound. Neighbours are counted within 0.4 Å of the sum of their covalent radii but not across four-membered rings, and their means are over the atoms. The mean bond length averages each kind of bond's median. The formation energy is from the elements' crystals and molecules, whose runs had their own cutoff and k-meshes, with no correction. The electrons' responses are plain r²SCAN's. The spectrum is of independent electrons on a finer mesh, with the empty bands raised by HSE06's shift. Tauc's line is fitted where α is 100,000 to 400,000 per cm. The index is at 1550 nm, from that spectrum alone. The index leaves out the defects' absorption, below the Tauc gap or under 0.25 eV in r²SCAN. A nearly gapless cell's index can be a fifth from the others'.", "check_against_measurements": {"summary": "Against measurements on chalcogenide films and glasses, this method's mean error, and its root-mean-square error in a change, were: density 3% low and 4% (32 cases, and 1 with no value); Young's modulus 14% low and 20% (32 cases); index 7% high and 11% (18 cases); dielectric constant κ 4% high and 24% (8 cases, and 2 with no value); Tauc gap 22% low and 29% (27 cases). Over amorphous materials of all sorts, they were 1% high and 2% for 50 bond lengths, and 1% high and 13% for 53 coordination numbers. Between like materials the Tauc gap did no better than predicting no change. There were too few cases to judge dielectric constant κ. No formation energy or thermal conductivity was compared.", "properties": {"density": {"bar": "met", "least_change_taken_as_resolved": "10%"}, "Young's modulus": {"bar": "missed, with an error in a change of 20%, against a bar of 13% and 44% for predicting no change", "least_change_taken_as_resolved": "22%"}, "refractive index": {"bar": "missed, with an error in a change of 11%, against a bar of 3.5% and 22% for predicting no change", "least_change_taken_as_resolved": "13%"}, "mean bond length": {"bar": "missed, with an error in a change of 2.7% among films, against a bar of 2% and 22% for predicting no change", "least_change_taken_as_resolved": "4%"}, "mean coordination number": {"bar": "missed, with an error in a change of 13% (15% among films), against a bar of 10% and 69% for predicting no change", "least_change_taken_as_resolved": "17%"}}, "failed": {"Tauc gap, between like materials": "an error in a change of 29%, against a bar of 9% and 24% for predicting no change"}}, "atoms_in_the_cell": {"Ge": 28, "S": 33, "Si": 39}, "density_g_per_cm3": 3.13, "youngs_modulus_gpa": 64.843, "mean_coordination": 3.28, "mean_bond_length_angstrom": 2.327, "formation_energy_ev_per_atom": -0.136, "static_dielectric_constant": 14.062, "refractive_index": 3.316, "tauc_gap_ev": 1.135, "bulk_modulus_gpa": 40.363, "shear_modulus_gpa": 26.311, "electronic_dielectric_constant": 10.563, "hse06_gap_between_levels_at_gamma_ev": 0.638, "failures": [], "structure_from_the_learned_potential": {"cubic_cell_side_angstrom": 13.077, "positions_angstrom": {"Ge": [[3.278, 5.267, 1.023], [1.828, 8.881, 11.709], [4.781, 1.621, 2.112], [6.618, 0.043, 2.838], [9.409, 8.089, 1.867], [2.912, 10.994, 11.096], [5.005, 9.691, 10.628], [0.784, 9.808, 7.947], [5.744, 10.999, 1.862], [2.137, 9.126, 2.229], [2.042, 10.077, 5.905], [4.265, 13.016, 7.145], [12.902, 9.709, 2.996], [11.562, 9.396, 7.226], [10.671, 11.843, 8.777], [7.254, 9.198, 1.107], [1.672, 2.64, 9.862], [8.992, 0.469, 1.848], [6.563, 6.121, 11.568], [12.54, 9.162, 12.352], [11.843, 1.04, 8.846], [3.12, 7.707, 0.395], [1.89, 8.155, 9.3], [2.524, 6.188, 5.214], [11.182, 9.854, 1.291], [6.393, 3.336, 1.627], [5.509, 8.191, 12.623], [12.172, 11.061, 10.625]], "S": [[0.649, 4.671, 8.001], [12.521, 12.146, 4.364], [10.468, 5.287, 3.756], [10.221, 4.223, 7.239], [7.275, 4.448, 5.317], [8.492, 9.772, 11.016], [10.672, 5.221, 10.408], [0.476, 12.664, 0.61], [8.163, 10.169, 8.099], [5.052, 9.072, 4.123], [6.655, 1.198, 4.795], [3.962, 10.675, 7.183], [3.016, 2.623, 5.689], [5.358, 7.666, 7.208], [8.603, 7.619, 5.715], [7.576, 1.11, 7.99], [12.286, 6.877, 12.885], [8.702, 10.891, 4.616], [0.675, 5.948, 3.719], [3.102, 12.533, 3.535], [1.242, 2.568, 2.567], [8.13, 3.334, 10.239], [11.332, 7.329, 8.312], [7.346, 6.385, 2.72], [4.944, 4.27, 8.442], [10.774, 1.713, 2.634], [4.464, 0.564, 9.326], [9.432, 12.922, 10.466], [12.694, 2.477, 5.446], [2.752, 5.317, 10.85], [9.911, 0.896, 5.891], [9.631, 3.865, 0.295], [6.404, 12.205, 12.904]], "Si": [[0.354, 3.241, 11.835], [11.862, 12.773, 12.295], [11.467, 1.03, 4.473], [5.331, 4.619, 12.996], [10.111, 11.879, 0.535], [5.487, 9.494, 6.134], [12.023, 6.331, 4.867], [7.351, 10.869, 6.258], [8.141, 10.897, 12.804], [11.88, 5.627, 7.15], [9.965, 3.441, 11.314], [11.653, 1.786, 11.17], [11.731, 8.678, 4.885], [1.934, 3.191, 0.604], [3.805, 5.08, 3.419], [3.172, 2.816, 3.528], [8.194, 2.288, 0.505], [1.519, 12.219, 4.932], [8.532, 5.925, 4.437], [2.121, 0.81, 6.446], [7.125, 1.846, 11.471], [7.39, 0.089, 9.908], [1.068, 0.691, 8.569], [6.155, 4.769, 3.485], [3.521, 1.5, 0.087], [11.14, 2.311, 6.965], [4.273, 7.955, 9.076], [7.012, 10.795, 9.845], [9.505, 8.889, 4.196], [1.048, 6.02, 9.67], [12.575, 5.455, 11.329], [6.577, 13.07, 6.497], [4.961, 2.661, 11.765], [3.29, 11.203, 1.822], [4.061, 2.716, 9.65], [2.534, 12.427, 13.009], [2.969, 8.435, 4.338], [4.7, 5.826, 9.988], [1.204, 11.591, 9.503]]}}, "structure_relaxed_by_dft": {"cubic_cell_side_angstrom": 13.048, "positions_angstrom": {"Ge": [[3.296, 5.246, 1.02], [1.857, 8.862, 11.745], [4.8, 1.66, 2.107], [6.568, 0.051, 2.835], [9.369, 7.936, 1.841], [2.938, 10.982, 11.112], [5.023, 9.696, 10.623], [0.82, 9.838, 7.974], [5.755, 10.967, 1.863], [2.156, 9.12, 2.25], [2.079, 10.044, 5.919], [4.29, 13.024, 7.108], [12.838, 9.675, 2.936], [11.581, 9.413, 7.231], [10.713, 11.652, 8.802], [7.264, 9.15, 1.142], [1.604, 2.681, 9.724], [8.928, 0.44, 1.816], [6.605, 6.159, 11.536], [12.552, 9.084, 12.404], [11.739, 0.962, 8.722], [3.157, 7.686, 0.409], [1.874, 8.149, 9.299], [2.456, 6.147, 5.24], [11.047, 9.798, 1.295], [6.42, 3.39, 1.638], [5.542, 8.186, 12.611], [12.176, 10.91, 10.651]], "S": [[0.763, 4.585, 8.071], [12.528, 12.051, 4.366], [10.369, 5.26, 3.854], [10.217, 4.171, 7.279], [7.213, 4.445, 5.392], [8.454, 9.699, 10.959], [10.663, 5.198, 10.367], [0.468, 12.597, 0.606], [8.203, 10.21, 8.042], [5.028, 9.085, 4.125], [6.623, 1.265, 4.758], [3.98, 10.685, 7.21], [2.916, 2.669, 5.672], [5.293, 7.652, 7.187], [8.605, 7.663, 5.767], [7.609, 1.131, 7.94], [12.214, 6.82, 12.898], [8.692, 10.884, 4.541], [0.612, 5.972, 3.684], [3.116, 12.548, 3.541], [1.213, 2.567, 2.514], [8.079, 3.358, 10.191], [11.331, 7.325, 8.321], [7.19, 6.495, 2.893], [4.891, 4.331, 8.41], [10.819, 1.653, 2.483], [4.43, 0.639, 9.298], [9.401, 12.763, 10.432], [12.662, 2.454, 5.371], [2.789, 5.36, 10.929], [9.889, 0.837, 5.736], [9.638, 3.841, 0.256], [6.373, 12.145, 12.817]], "Si": [[0.322, 3.207, 11.774], [11.85, 12.695, 12.239], [11.469, 1.004, 4.341], [5.367, 4.635, 12.949], [10.06, 11.849, 0.485], [5.503, 9.483, 6.13], [11.969, 6.334, 4.874], [7.354, 10.871, 6.191], [8.103, 10.827, 12.76], [11.86, 5.592, 7.168], [9.924, 3.415, 11.243], [11.591, 1.723, 11.094], [11.681, 8.697, 4.894], [1.927, 3.191, 0.554], [3.785, 5.066, 3.424], [3.143, 2.819, 3.503], [8.175, 2.283, 0.481], [1.553, 12.167, 4.925], [8.441, 5.953, 4.53], [2.141, 0.806, 6.417], [7.095, 1.851, 11.426], [7.393, 0.106, 9.852], [1.027, 0.684, 8.506], [6.121, 4.758, 3.539], [3.524, 1.511, 0.104], [11.068, 2.257, 6.834], [4.262, 7.971, 9.074], [7.014, 10.788, 9.791], [9.465, 8.855, 4.144], [1.096, 5.992, 9.716], [12.541, 5.435, 11.328], [6.585, 0.032, 6.442], [4.925, 2.687, 11.742], [3.31, 11.192, 1.846], [4.031, 2.782, 9.605], [2.551, 12.412, 13.003], [2.969, 8.384, 4.381], [4.721, 5.867, 10.008], [1.22, 11.601, 9.56]]}}, "run_times": ["melt and quench on a learned NEP in LAMMPS, and an anneal on PET-MAD-S 1.6, 6 runs (100 atoms): 884 to 1,025 s each on 4 vCPUs (Intel Xeon).", "r²SCAN+rVV10 relaxation in VASP, 6 runs (100 atoms): 237 to 797 s each on 16 vCPUs (AMD EPYC, Intel Xeon).", "r²SCAN response to a field in VASP, 4 runs (100 atoms): 1,117 to 2,822 s each on 16 vCPUs (AMD EPYC, Intel Xeon).", "r²SCAN+rVV10 force constants in VASP, 4 runs (100 atoms): 296 to 639 s each on 16 vCPUs (AMD EPYC, Intel Xeon).", "r²SCAN+rVV10 elastic constants in VASP, 6 runs (100 atoms): 574 to 985 s each on 16 vCPUs (AMD EPYC, Intel Xeon).", "HSE06 levels in VASP, 4 runs (100 atoms): 82 to 243 s each on 16 vCPUs (AMD EPYC, Intel Xeon).", "r²SCAN optical spectrum in VASP, 4 runs (100 atoms): 415 to 759 s each on 16 vCPUs (AMD EPYC, Intel Xeon)."]}